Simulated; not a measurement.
{"formula": "LaNiRuB2", "space_group": "I-4m2", "property": "surface energy and work function", "of": {"face": "(0 0 1)", "terminations": ["B, with NiRu at 0.91 Å beneath it as cut", "La, with B at 1.71 Å beneath it as cut"]}, "method": {"name": "r²SCAN on a slab", "program": "dft", "known_error": "In our r²SCAN tests, work functions were 0.2 eV too low on average and up to 0.7 (37 faces of 16 crystals), and five elements' mean surface energies within 21% of measurement; compounds' are untested."}, "notes": ["The slab has no spin, so any moment that Ni would take up at the face is left out.", "The surface stress is rough: in our test on one face of a metal, it went from 0.8 to 1.9 N/m with the mesh and the thickness.", "The cut breaks 29.0 La–B (3.13 Å), 14.5 La–Ni (3.21 Å) and 14.5 La–Ru (3.21 Å) bonds per nm², for the two new faces together.", "The slab's two sides differ, so its energy and stress are their means, and any pair of numbers is in the order of the terminations.", "The slab is bare and stoichiometric. A learned potential (PET-OMat) chose its cut and starting positions, from which r²SCAN relaxed it, with its middle held. A reconstruction may have been missed, and no other thickness was tried."], "caution": "Some of these results are doubtful; see the notes after them.", "structure": {"cell": {"a": 3.715, "c": 10.476}, "sites": [["La", "2a", 0, 0, 0], ["Ni", "2c", 0, 0.5, 0.25], ["Ru", "2d", 0, 0.5, 0.75], ["B", "4e", 0, 0, 0.3369]], "relaxed_in": "r²SCAN", "starting_structure": "a calculated one, made by putting other elements into a structure from the Materials Project or the Crystallography Open Database and relaxing it with the learned potential PET-OMat", "slab": {"atoms": 15, "thickness_A": 15.7, "surface_cell": {"a": 3.72, "b": 3.72, "gamma": 90.0}}}, "values": {"mean_surface_energy_J_per_m2": 1.6, "work_function_eV": [5.38, 2.77], "mean_tensile_surface_stress_averaged_over_directions_N_per_m": -0.2, "outer_atoms_move_out_from_slab_middle_A": [{"B": -0.21}, {"La": -0.23}]}, "ground_state": {"method": "r²SCAN", "program": "dft", "energy_above_hull_meV_per_atom": 11, "magnetic_order": "none"}, "notes_on_the_results": {"notes": ["Those differ slightly, which adds to the error of any difference between the runs, and can by itself fail a check.", "Another cut of this face gives 1.54 J/m²."]}, "run_times": {"this_property": ["The learned potential PET-OMat, first guess at the structure, which DFT may not use (5 atoms): 8 s on 4 vCPUs (AMD EPYC).", "The learned potential PET-OMat, screening and relaxations of candidate slabs, 3 runs (at most 112 atoms): from 36 s (1 face) to 3.1 min (12 faces) on 16 vCPUs, summing to 4.9 min.", "r²SCAN relaxation in a fixed cell, 5 runs (cell with vacuum): from 41 s (20 atoms, 100 k-points, 8 steps) to 5.0 min (40 atoms, 35 k-points, 10 steps) on 16 vCPUs (Intel Xeon), summing to 8.7 min.", "r²SCAN single point, 6 runs: from 26 s (15 atoms, 225 k-points, cell with vacuum) to 1.9 min (40 atoms, 80 k-points, cell with vacuum) on 16 vCPUs (Intel Xeon), summing to 6.6 min.", "r²SCAN single point, 3 runs (5 atoms): from 58 s (2,925 k-points) to 97 s (2,730 k-points) on 4 vCPUs (Intel Xeon), summing to 4.0 min.", "r²SCAN single point (30 atoms, 121 k-points, cell with vacuum): 2.5 min on 16 vCPUs (Intel Xeon).", "Together these used 6.3 vCPU-hours.", "These runs were for 5 cuts of its faces together."]}}